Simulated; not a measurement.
{"formula": "Ba4PuCl10", "space_group": "I4/m", "property": "magnetic ground state among collinear orders", "method": {"name": "r²SCAN+rVV10", "program": "dft", "known_error": "On compounds of Ce, Yb and the actinides in our tests, it told rightly whether a magnet has a net moment or is an antiferromagnet in 29 of 41, and gave moments to 30 of 43 that have no magnetic order."}, "notes": ["The moments are spins alone, and a site's is that within a sphere whose radius is about 0.4 of its atom's shortest bond.", "The values with spin–orbit coupling rest on a further run, with no atom moved and the spins started along c. All the others leave it out. A small change in an actinide's spin doesn't show that the coupling matters little.", "A partly filled 5f shell has several states in r²SCAN, and a calculation can end in one that is up to 0.1 eV per atom above the lowest, with another gap and another ranking of the magnetic orders. In our tests, r²SCAN put plutonium's dihalides, Pu₂Cl₅ and Pu₂Br₅ 50 to 150 meV per atom below mixtures of the metal and the trihalide. That is doubtful, since a study of the phase diagram of Pu and PuCl₃ found no lower chloride (Los Alamos report LADC-5728).", "The moments on plutonium are the spins alone, without the orbital moment, which opposes the spin and is usually as large or larger. The real moments on plutonium, and their order, may be quite different, or they may vanish. With five 5f electrons plutonium's real moment is about 1 μB at most, and with six it is zero, so a larger spin here doesn't mean a larger real moment.", "r²SCAN puts the filled 5f levels of plutonium too high and the empty ones too low, so the real gap may be much wider than r²SCAN's, as it was by 1.5 to 2 eV in our tests of three dioxides.", "The ground state's two gaps alone don't show whether spin–orbit coupling has inverted the bands.", "With spin–orbit coupling a gap in r²SCAN+rVV10 is usually too narrow, unless the bands are inverted, so it needn't be nearer the real one than the gap without."], "caution": "Some of these results are doubtful; see the notes after them.", "values": {"magnetic_order": "ferromagnetic", "kind_of_order_is_decided_in_this_method": false, "net_moment_μB_per_formula_unit": 6.0, "magnetisation_T": 0.15, "site_moments_μB": {"Pu": 5.57}, "with_spin_orbit": {"sizes_of_spin_moments_μB": {"Pu": 5.41}, "net_spin_moment_μB_per_formula_unit": 5.88}, "without_it_on_the_same_k_points": {"sizes_of_spin_moments_μB": {"Pu": 5.57}, "net_spin_moment_μB_per_formula_unit": 6.0}, "list_of_orders": [{"order": "parallel spins", "energy_meV_per_magnetic_atom": 0}, {"order": "spins opposed in none of the Pu–Pu pairs at 7.21 Å and all at 8.82 Å", "energy_meV_per_magnetic_atom": 0.0}, {"order": "spins opposed in none of the Pu–Pu pairs at 7.21 Å and half at 8.82 Å", "energy_meV_per_magnetic_atom": 0.1}, {"order": "spins opposed in all of the Pu–Pu pairs at 7.21 Å and half at 8.82 Å", "energy_meV_per_magnetic_atom": 0.3}]}, "structure": {"cell": {"a": 11.385, "c": 7.206}, "sites": [["Ba", "8h", 0.2021, 0.3995, 0], ["Pu", "2a", 0, 0, 0], ["Cl", "4d", 0, 0.5, 0.25], ["Cl", "16i", 0.0973, 0.1938, 0.2418]], "relaxed_in": "r²SCAN+rVV10", "starting_structure": "a calculated one from the Alexandria database"}, "ground_state": {"method": "r²SCAN+rVV10", "program": "dft", "energy_above_hull_meV_per_atom": 29}, "notes_on_the_results": {"notes": ["By their coarse meshes of k-points, the list's energies can be several meV off.", "The magnetic order is undecided, since the lowest states are too close to rank with confidence. One of them has opposed spins and no net moment, and the values are for another. The spins lie 7.2 Å or more apart and hardly couple, so they would be paramagnetic at all but the lowest temperatures.", "This is the lowest state found from four collinear starts. The list's distances and energies, per Pu, are from rougher runs with fewer k-points, on the structure relaxed from parallel spins. With the full k-points, and relaxed only where that promised a gain, the best other state lies 0.1 meV per Pu higher. In the rougher runs, an opposed order at +0.3 meV per Pu has a gap in r²SCAN+rVV10 that is 0.07 eV wider than parallel spins'.", "A run with spin–orbit coupling can settle in several states, so it was started both afresh and from the saved density of a run without the coupling. The start from the density gives the values with the coupling, since it ended 280 meV per Pu atom below the fresh start, which had no gap, or one under 0.05 eV. These starts can't rule out a still lower state. Each run that read the density was on the DFT code, and its time includes a repeat of the run that saved it."]}}